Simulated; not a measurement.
{"formula": "Sc6Se5", "space_group": "C2/m", "property": "optical response and colour of a metal", "method": {"name": "r²SCAN", "program": "dft", "known_error": "In our tests on 21 metals, its reflectance near 633 nm missed the measured one by 4 percentage points in the median, but by 19 to 28 in copper, TiN and AuAl₂, and in an earlier test by 38 in VN."}, "notes": ["The spectrum is that of independent particles, without local fields or spin–orbit coupling. The free electrons' damping isn't calculated, but taken as 0.1 eV. The transitions between bands are smeared by 0.1 eV, and their lifetimes, which would smooth peaks and dips, are left out.", "A reflectance is a flat surface's at normal incidence, and the colour is that of its mirror reflection in daylight. They and ε are means over polarisations. The film is free-standing and has that mean ε, and the sunlight is AM1.5G. The sphere is far smaller than the wavelength, and a value for a range is a mean over photon energy.", "The lowest plasmon is taken as the first energy at which ε₁ rises through zero with an ε₂ under 2, or under 5 if that zero is sharp. The strongest peak of energy loss can lie far higher. Over 8 eV ε₁ often grazes zero, so the plasmon can be many eV wide, and another zero could have counted. Its energy hasn't been tested against measurement."], "values": {"unscreened_plasma_energy_of_free_electrons_eV": 2.26, "least_unscreened_plasma_energy_over_polarisations_eV": 2.2, "polarisation_of_plasmon_and_onset": "none, as they are those of the mean ε", "lowest_plasmon_eV": 11.98, "interband_onset_eV": null, "reflectance_percent": {"450 nm": 35, "550 nm": 53, "633 nm": 60, "650 nm": 63}, "permittivity_at_633_nm": {"ε1": -6.1, "ε2": 7.1}, "interband_ε2": {"0.5 eV": 71, "0.75 eV": 60, "1 eV": 43, "1.25 eV": 21, "1.5 eV": 14, "2 eV": 6.9, "3 eV": 3.3, "5 eV": 6.8}, "plasmonic_quality_−ε1/ε2_at_633_nm": 0.86, "colour_CIELAB": {"L*": 78, "a*": -2, "b*": 20, "C*": 20}, "sunlight_absorbed_by_an_opaque_piece_percent": 40, "daylight_through_a_10_nm_film_percent": 53, "width_of_hyperbolic_range_eV": 0.0, "absorption_of_a_small_sphere_in_water_um2_per_um3": {"400 to 700 nm": 42, "700 to 1350 nm": 6.3}, "mean_interband_ε2_from_800_to_2500_nm": 40}, "structure": {"cell": {"a": 6.592, "b": 11.411, "c": 6.601, "beta": 109.57}, "sites": [["Sc", "4i", 0.2505, 0, 0.7529], ["Sc", "8j", 0.2471, 0.3335, 0.7455], ["Se", "2a", 0, 0, 0], ["Se", "4g", 0, 0.3309, 0], ["Se", "4h", 0, 0.1654, 0.5]], "relaxed_in": "r²SCAN", "starting_structure": "a calculated one from the Alexandria database"}, "ground_state": {"method": "r²SCAN", "program": "dft", "energy_above_hull_meV_per_atom": 58, "magnetic_order": "none"}, "notes_on_the_results": {"notes": ["The free electrons' plasma energy is 2.26 eV (2.3 at 47° from a, 2.3 at 28° from c and 2.2 along b). The mean ε₁ first rises through zero at 2.97 eV, but with an ε₂ of 3.3 that is too damped to count as a plasmon. With such a loss a zero counts only if its width is under a fifth of its energy, and this one's width is 1.41 eV. The lowest zero that is sharp, or has little loss, is the plasmon at 11.98 eV.", "Up to 8 eV, the mean ε₂ of the transitions between bands has a local peak of 7.1 at 5.2 eV. It is already over 1 at 0.3 eV, the lowest energy that is looked at, so no onset is given. A clear window, in which it stays under 1 just above the plasmon, is looked for only where the plasmon lies under 5 eV.", "At 633 nm, depending on the polarisation, the reflectance runs from 59 to 62%, a contrast of 3 points.", "Between 0.5 and 5 eV, a small sphere of it in water absorbs with its most prominent peak at 2.55 eV, where its cross-section for each volume is 58 μm² per μm³ and ε is −2.5 + 4.1i for the polarisation that absorbs most. The sphere's plasmon needs ε₁ near −3.5 and a small ε₂.", "From 7.31 eV to 7.90 eV, ε₁ is negative for one polarisation and positive for another, and that is the widest of several such stretches. But to count as hyperbolic it has to be larger in size than ε₂ in both, and no such range is 0.05 eV wide. Within that stretch it comes nearest at 7.60 eV, where ε is −0.20 + 5.5i along b and 0.34 + 5.6i perpendicular to the ab plane."]}, "run_times": {"this_property": ["r²SCAN single point with independent-particle optics (11 atoms, 256 k-points, 97 empty bands): 49 min on 16 vCPUs (AMD EPYC)."]}}